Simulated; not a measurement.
{"formula": "Na3SbO3", "space_group": "I-43m", "property": "dielectric response", "method": {"name": "r²SCAN perturbation theory, at 0 K", "program": "dft", "known_error": "In our tests against measurements, in r²SCAN, electronic permittivities of main-group and closed-shell compounds were typically 4% too high (65 crystals), and static ones under 20 were 4% off (85, mostly measured at room temperature)."}, "notes": ["The indices and the reflectance, at normal incidence, hold well below the gap and above the vibrations, and the polarisability is by Clausius and Mossotti's relation.", "Tensors have x along a and y in the plane of a and b, and a Born tensor is that of the atom at its site's listed position, with a row for each direction of the field.", "The listed frequencies are harmonic, at Γ and transverse, with each degenerate set given once. Stability away from Γ wasn't calculated.", "The static permittivity is for a cell that keeps its shape, so it leaves out any part from a piezoelectric strain.", "The values leave out spin–orbit coupling.", "The remaining notes are on the crystal's structure and ground state.", "The gap in r²SCAN is typically 20 to 30% too narrow, by our tests."], "values": {"static_permittivity": 6.5, "electronic_permittivity": 3.23, "ionic_permittivity": 3.28, "refractive_index": 1.8, "principal_refractive_indices": [1.796, 1.796, 1.796], "birefringence": 0.0, "reflectance_below_the_gap": 0.081, "electronic_polarisability_Å3_per_formula_unit": 10.8, "static_permittivity_tensor": [[6.5, 0, 0], [0, 6.5, 0], [0, 0, 6.5]], "electronic_permittivity_tensor": [[3.23, 0, 0], [0, 3.23, 0], [0, 0, 3.23]], "born_charges_e": [{"site": "Na", "mean": 1.08, "tensor": [[1.03, 0.14, 0.06], [0.14, 1.03, 0.06], [0.14, 0.14, 1.18]]}, {"site": "Sb", "mean": 2.02, "tensor": [[2.02, 0.1, 0.1], [0.1, 2.02, 0.1], [0.1, 0.1, 2.02]]}, {"site": "O", "mean": -1.75, "tensor": [[-1.24, -0.07, -0.06], [-0.07, -1.24, -0.06], [0.1, 0.1, -2.77]]}], "infrared_active_frequencies_cm-1": [101, 150, 170, 190, 213, 252, 264, 332, 368, 579, 632], "permittivity_that_each_adds": [0.0, 0.5, 0.01, 0.28, 0.23, 0.15, 0.69, 0.62, 0.14, 0.55, 0.1], "other_optical_frequencies_cm-1": [87, 102, 106, 148, 162, 165, 173, 193, 197, 209, 229, 232, 236, 259, 271, 274, 280, 347, 356, 358, 606, 610, 672], "highest_polar_longitudinal_frequency_cm-1": 663}, "structure": {"cell": {"a": 9.465}, "sites": [["Na", "24g", 0.1216, 0.1216, 0.3972], ["Sb", "8c", 0.3547, 0.3547, 0.3547], ["O", "24g", 0.1304, 0.1304, 0.6486]], "relaxed_in": "r²SCAN", "starting_structure": "a calculated one from the Materials Project"}, "ground_state": {"method": "r²SCAN", "program": "dft", "energy_above_hull_meV_per_atom": 0, "magnetic_order": "none"}, "notes_on_the_results": {"notes": ["Of the 3.28 that the ions add to the mean permittivity, 0.69 comes from the vibration at 264 cm⁻¹ (kinetic energy 75% Na and 23% O), 0.62 from that at 332 cm⁻¹ (87% O) and 0.55 from that at 579 cm⁻¹ (88% O and 12% Sb). The lowest vibration that adds 0.1 or more is at 150 cm⁻¹ (69% Na, 19% Sb and 12% O), and adds 0.50. The polar vibrations' mean frequency, weighted by what each adds and taken over inverse squares, is 241 cm⁻¹.", "The lowest optical vibration's kinetic energy is 79% Sb and 15% O, and the highest one's 92% O."]}, "run_times": {"this_property": ["r²SCAN DFPT Γ-point phonons, permittivity and Born charges with their ground state (28 atoms, 3×3×3 k-mesh, further k-points of its own for the field's response): 50 s on 16 vCPUs (AMD EPYC)."]}}